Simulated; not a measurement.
{"film": "amorphous In–Ga–Zn oxide (In:Ga:Zn = 3:1:1)", "defect": "one added H", "method": "Plane-wave PAW DFT in VASP 6.6.1, with the potentials In_d, Ga_d_GW, Zn, O and H, at 450 eV, in a periodic amorphous cell of about 72 metal atoms, made self-consistent at the one k-point (¼, ¼, ¼). Each run begins with a rough one in PBEsol, which in a charged cell gives a BRMIX warning, as it starts from neutral atoms. Every run is a single point at a structure that r²SCAN relaxed in our DFT code, in a cell that a learned potential had quenched. A defect's structure is a minimum from a search about one site. It needn't be the lowest there, nor its charge the stable one. The cell has one defect for about 100 O, and a uniform background cancels any charge. Its O are matched to the perfect film's by the least movement, which also names any vacant site, and a distance from the defect is from the nearest of that site and its H. r²SCAN and LAK are meta-GGAs, and HSE06 is a screened hybrid. A quadrupole coupling, as NMR sees it, is C_Q = eQV_zz/h, where V_zz is the largest principal value in size of the electric field gradient at the nucleus, with the atoms at rest and no spin. η is that tensor's asymmetry, from 0 to 1, and near 1 the sign of C_Q means little. Q is 2.85783 for ²H, −25.58 for ¹⁷O, 772 for ¹¹⁵In, 107 for ⁷¹Ga and 122 for ⁶⁷Zn, in mb (Pyykkö, Mol. Phys. 116, 1328, 2018), the last good to 8%. The cores are frozen, so their polarisation is left out. The atoms described are any H, any hydroxyl's O, the nearest metal to any H on metal and, where electrons are trapped, the nearby metal or pair of metals whose spheres gain most s electrons in r²SCAN. Beside an H, those must also match the metals that hold the electrons in our DFT code. If that leaves no O or no metal, the most changed one is added, which is that within 4 Å whose 1s level the defect moves most, up or down. In, Ga and Zn count as bonded to O within 2.65, 2.35 and 2.5 Å, and to H within 2.45, 2.2 and 2.25, and H to O within 1.3.", "film's_making": "The film is modelled by 8 cubic, periodic and stoichiometric cells of 168 atoms, with no surface and no hydrogen of their own. A learned potential cooled each from a melt, at 10 K/ps from 1,900 to 700 K, at no pressure. r²SCAN relaxed the cells to zero pressure, though a cube keeps a shear stress of about 1 GPa, and aged them: it put a vacancy (neutral, and +2) or a proton at each O, or a hydride beside each metal atom, relaxed, undid that and relaxed again, and kept any form that was over 0.04 eV lower with no O–O or metal–metal bond. A wider search can still find lower ones. A sputtered or ALD film isn't made so, and its structure may differ.", "known_errors": "Against PySCF's r²SCAN with all electrons in 11 small molecules, the gradients at In, Ga and Zn were on average 10 to 12% too small with the usual potentials, and 2 to 4% with semicore ones, which free the next s and p shells. With either they were about 4% too small at O, and 3% too large at H. In four cells of amorphous InGaZnO₄, semicore potentials raised In's by 10%, Ga's by 9% and Zn's by 4%. No value here is corrected for that. In five defects' cells with the usual potentials, a cutoff of 600 eV or four k-points moved an element's in r²SCAN by under 1% on average. No larger cell was tried, and no second code has repeated a film.", "lab_check": "Against seven measured couplings of Zn, Ga and O in crystalline oxides and hydroxides, r²SCAN's median miss was 20%, which misses our bar of 15%, LAK's 20% and HSE06's 18%. r²SCAN's were 20 to 26% too small at three Ga, 43% at the one Zn, and up to 17% too large at three O. With semicore potentials, which we tried afterwards, its median miss was 18%. We found none at In or H, or in a film.", "series": "Quadrupole couplings: added H atoms in amorphous In–Ga–Zn oxide (In:Ga:Zn = 3:1:1)", "cell": {"name": "cell 1, site 127", "atoms_with_no_defect": "In42 Ga14 Zn14 O98", "side_Å": 13.01, "film's_density_g/cm³": 6.27}, "charge": "−1", "hydrogen_is": "H on metal", "atoms_within_4_Å_of_the_defect_or_described_below,_by_their_numbers_in_this_cell,_xyz_in_Å": "H 168: 0.00 0.00 0.00; In 13: -1.20 -0.78 1.27; In 15: -1.05 1.28 -0.97; O 126: 1.58 -1.39 -0.98; O 115: -2.56 0.02 -0.13; O 92: -1.00 2.24 0.99; O 97: 2.33 1.26 0.71; Ga 46: 0.35 -1.42 -2.32; O 94: 0.04 -2.58 1.30; O 127: -0.49 0.21 -2.88; Zn 68: 2.86 0.02 -0.74; Zn 56: 0.85 2.70 0.95; O 117: -0.52 -0.09 3.04; O 134: -1.37 -1.95 -2.04; Ga 47: 1.28 -2.96 -0.06; O 137: 0.37 2.65 -1.87; Ga 45: 2.37 0.90 2.75; Zn 58: -0.88 1.77 3.17; Zn 57: 1.58 -2.50 2.47; O 107: 2.76 0.44 -2.73; O 74: 2.81 -0.95 2.56; O 147: 1.17 2.42 2.88", "about_this_form": ["This form came from a search for H on metal, which usually isn't the lowest at this charge: in r²SCAN a hydroxyl beside a metal–metal bond is often lower.", "The film doesn't go back once this defect is undone, so its changes include a lasting rearrangement."], "nuclei": [{"nucleus": "²H of atom 168", "is": "an H on metal", "neighbours_(and_how_many_O_each_metal_has)": "In at 1.91 Å (4 O), In at 1.92 Å (5 O); nearest O at 2.32 and 2.56 Å", "C_Q_MHz": {"r²SCAN": 0.035, "LAK": 0.036, "HSE06": 0.037}, "η": {"r²SCAN": 0.81, "LAK": 0.81, "HSE06": 0.78}}, {"nucleus": "¹⁷O of atom 127", "is": "the most changed O within 4 Å", "neighbours_(and_how_many_O_each_metal_has)": "Ga at 1.92 Å (4 O), Ga at 1.97 Å (5 O), In at 2.20 Å (6 O), In at 2.26 Å (5 O)", "from_the_defect_Å": 2.93, "in_the_perfect_film": "Ga at 1.91 Å (5 O), Ga at 2.08 Å (5 O), In at 2.18 Å (6 O), In at 2.19 Å (6 O)", "moved_from_there_Å": 0.09, "in_the_perfect_film_in_r²SCAN": {"C_Q_MHz": -2.25, "η": 0.57}, "C_Q_MHz": {"r²SCAN": -1.99, "LAK": -1.99, "HSE06": -1.97}, "η": {"r²SCAN": 0.54, "LAK": 0.53, "HSE06": 0.57}}, {"nucleus": "¹¹⁵In of atom 13", "is": "the nearest metal to an H on metal", "neighbours": "O at 2.02, 2.11, 2.19 and 2.19 Å; H at 1.91 Å; nearest metal In at 3.04 Å", "from_the_defect_Å": 1.91, "in_the_perfect_film": "O at 2.03, 2.09, 2.15, 2.25 and 2.31 Å; nearest metal In at 3.06 Å", "moved_from_there_Å": 0.29, "in_the_perfect_film_in_r²SCAN": {"C_Q_MHz": -234, "η": 0.53}, "C_Q_MHz": {"r²SCAN": -238, "LAK": -236, "HSE06": -254}, "η": {"r²SCAN": 0.72, "LAK": 0.74, "HSE06": 0.7}}], "other_atoms_within_4_Å": {"columns": "the atom (and its neighbours), its distance from the defect in Å, C_Q in MHz in the perfect film in r²SCAN, the same here in r²SCAN, LAK and HSE06, and η here in r²SCAN", "rows": ["In 15 (5 O and 1 H, was 6 O) 1.92 158 -154 -156 -163 0.61", "O 126 (Ga2Zn, was In2GaZn) 2.32 -3.45 5.01 4.72 5.19 0.34", "O 115 (In2Zn2) 2.56 3.03 -2.19 -2.13 -2.24 0.88", "O 92 (InZn3) 2.65 2.83 2.75 2.58 2.84 0.70", "O 97 (InGaZn2) 2.74 2.02 -2.35 -2.28 -2.32 0.74", "Ga 46 (4 O, was 5 O) 2.75 21.5 22.0 22.1 22.7 0.83", "O 94 (In2GaZn) 2.89 -3.08 2.66 2.58 2.70 0.75", "Zn 68 (4 O) 2.95 25.0 15.2 15.4 15.2 0.75", "Zn 56 (4 O) 2.98 24.8 -25.2 -25.4 -26.4 0.98", "O 117 (In2Zn) 3.09 -2.63 2.33 2.08 2.48 0.46", "O 134 (InGa2) 3.14 3.74 3.69 3.38 3.88 0.74", "Ga 47 (4 O) 3.23 15.8 -19.5 -19.6 -20.3 0.18", "O 137 (In3Ga) 3.27 2.22 2.42 2.33 2.51 0.92", "Ga 45 (5 O) 3.74 16.1 15.3 15.5 16.0 0.15", "Zn 58 (5 O) 3.74 -21.3 -20.8 -21.1 -21.6 0.41", "Zn 57 (4 O) 3.85 29.3 25.8 26.1 26.4 0.95", "O 107 (In3Zn) 3.91 2.38 2.47 2.36 2.53 0.57", "O 74 (In2GaZn) 3.92 2.69 2.50 2.38 2.60 0.76", "O 147 (InGaZn2) 3.94 -3.01 -3.44 -3.33 -3.60 0.55"]}, "run_times": ["r²SCAN ground state, with core levels and field gradients, in VASP, 2 runs (168 to 169 atoms): 529 to 750 s each on 16 vCPUs (Intel Xeon).", "LAK ground state, with core levels and field gradients, in VASP (169 atoms): 831 s on 16 vCPUs (AMD EPYC).", "HSE06 ground state, with core levels and field gradients, in VASP (169 atoms): 3,105 s on 16 vCPUs (AMD EPYC)."]}